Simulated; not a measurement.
{"formula": "Ba2SrBiN", "space_group": "P4/mmm", "property": "relaxed structure and formation energy", "method": {"name": "r²SCAN+rVV10", "program": "our DFT code"}, "notes": ["A learned potential took the relaxation's first steps, and DFT finished it. No distortion of lower symmetry was looked for, except any that an order of spins or orbitals brings, so the crystal may be unstable against one.", "The values with spin–orbit coupling rest on a further run, with no atom moved. All the others leave it out. In our tests on six compounds, our DFT code and VASP differed by 0.01 eV per atom on average in the coupling's effect on the formation energy.", "The hull is built from a list of measured and predicted phases of these elements, in the same method. Most of those were relaxed by a learned potential and then loosely by DFT, which in a few left the potential's cell as it was.", "Without spin–orbit coupling, which lowers free atoms of Tl, Pb, Bi and Po, the cohesive energy is too high.", "The formation energy is relative to bcc Ba, fcc Sr (ferromagnetic in r²SCAN+rVV10, unlike the real metal; the moments lower that metal by about 8 meV per Sr atom), rhombohedral Bi and N₂ molecules.", "Our list of phases has no other structure of this formula, so none was compared."], "caution": "Some of these results are doubtful; see the notes after them.", "structure": {"cell": {"a": 5.502, "c": 5.255}, "sites": [["Ba", "2e", 0, 0.5, 0.5], ["Sr", "1a", 0, 0, 0], ["Bi", "1c", 0.5, 0.5, 0], ["N", "1b", 0, 0, 0.5]], "relaxed_in": "r²SCAN+rVV10", "before_relaxation": {"source": "a calculated one from the Alexandria database", "space_group": "P4/mmm", "cell": {"a": 5.61, "c": 5.293}, "sites": [["Ba", "2e", 0, 0.5, 0.5], ["Sr", "1a", 0, 0, 0], ["Bi", "1c", 0.5, 0.5, 0], ["N", "1b", 0, 0, 0.5]]}}, "values": {"formation_energy_eV_per_atom": -1.033, "energy_above_hull_meV_per_atom": 62, "cohesive_energy_eV_per_atom": 3.78, "band_gap_eV": 0.0, "states_at_fermi_level_per_eV_per_atom": 0.03, "unenhanced_sommerfeld_coefficient_mJ_per_K2_per_mol_of_atoms": 0.08, "density_g_per_cm3": 6.11, "volume_Å3_per_atom": 31.81, "magnetic_order": "none", "formation_energy_with_spin_orbit_eV_per_atom": -1.021, "band_gap_with_spin_orbit_eV": 0.0, "states_at_fermi_level_with_spin_orbit_per_eV_per_atom": 0.03, "dimensions_of_bonding": 3, "is_polar": false, "nearest_neighbours_Å": {"Sr–N": 2.63, "Ba–N": 2.75, "Ba–Bi": 3.8}, "neighbours": {"Ba": "2 N at 2.75 Å (180° apart), 4 Sr at 3.80 Å and 4 Bi at 3.80 Å", "Sr": "2 N at 2.63 Å (180° apart), 8 Ba at 3.80 Å and 4 Bi at 3.89 Å", "Bi": "8 Ba at 3.80 Å and 4 Sr at 3.89 Å [cuboctahedron]", "N": "2 Sr at 2.63 Å and 4 Ba at 2.75 Å [NSr₂Ba₄ octahedron]"}, "shortest_distances_of_other_pairs_Å": {"Ba–Ba": 3.89}, "lowest_mixture_of_other_formulas": [{"formula": "Ba3BiN", "space_group": "P6_3/mmc", "share_of_atoms": 0.667, "formation_energy_eV_per_atom": -1.087, "structure_is_from": "the Materials Project"}, {"formula": "Sr3BiN", "space_group": "Pm-3m", "share_of_atoms": 0.333, "formation_energy_eV_per_atom": -1.11, "structure_is_from": "the Materials Project"}], "energy_above_that_mixture_meV_per_atom": 62}, "notes_on_the_results": {"notes": ["The states at the Fermi level are averaged over about 0.1 eV. Its bands overlap so little that this average may be what gives it most of them, so they and the Sommerfeld coefficient are only rough.", "No moments survive from a start with parallel spins.", "Any gap is under 0.05 eV, as the valence and conduction bands touch or nearly do.", "With spin–orbit coupling it has no gap, as the valence and conduction bands overlap by at least 0.02 eV. Without it there is none, as they overlap by at least 0.02 eV. The two overlaps come from different k-points, so a change in them needn't all be the coupling's.", "Its bands, in r²SCAN+rVV10, touch or overlap only slightly, and that functional can close a real gap."], "on_the_method": {"known_error": "On compounds with a large volume per atom in our tests, it missed measured formation enthalpies by 0.06 eV per atom and volumes by 1.7% on average. Its competing phases and elements may have used any of our builds. Put on one zero, their energies agreed within 0.13 meV per atom in nine of ten, but about one magnetic run in fifty ended in another state."}}, "run_times": {"relaxation_and_ground_state": ["The learned potential PET-MAD, first guess at the structure, which DFT may not use (5 atoms): 9 s on 4 vCPUs (Intel Xeon).", "Our DFT code, r²SCAN+rVV10 single point, 4 runs (5 atoms): from 11 s (54 k-points, spin-polarised) to 30 s (588 k-points) on 4 vCPUs (Intel Xeon), summing to 77 s.", "Our DFT code, r²SCAN+rVV10 relaxation (5 atoms, 250 k-points, 3 steps): 20 s on 4 vCPUs (Intel Xeon).", "Our DFT code, r²SCAN+rVV10 single point with band energies, 3 runs (5 atoms, 250 k-points): from 15 s (bands at 7 k-points) to 47 s (bands at 153 k-points) on 4 vCPUs (Intel Xeon), summing to 80 s.", "Our DFT code, r²SCAN+rVV10 single point with band energies (5 atoms, 250 k-points, bands at 438 k-points): 13 s on 16 vCPUs (Intel Xeon).", "Our DFT code, r²SCAN+rVV10 single point with density of states (5 atoms, 108 k-points, 864-point k-mesh for the density of states): 16 s on 4 vCPUs (Intel Xeon).", "Our DFT code, r²SCAN+rVV10+SOC single point with density of states (5 atoms, 108 k-points, 864-point k-mesh for the density of states): 12 s on 16 vCPUs (AMD EPYC).", "Our DFT code, r²SCAN+rVV10+SOC single point with band energies (5 atoms, 108 k-points, bands at 13 k-points): 27 s on 4 vCPUs (Intel Xeon).", "Together these used 22 vCPU-minutes."]}}